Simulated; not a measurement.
{"what": "Modifying a surface, as before an etch: OH replaced by Cl, on hydroxylated anatase TiO₂(001), with 4.7 terminal OH per nm²", "coverage": "6 exchanges in the cell, which is 4.7 per nm², or 2/3 for each (1×1) cell of the unreconstructed face", "series": "The coverage changes, through 1, 2, 4 and 6 in the cell.", "method": "Plane-wave PAW DFT in our DFT code, with a smooth cutoff centred on 570 eV, a Γ-centred 2×2 mesh, a dipole correction, and Gaussian smearing of 0.02 eV, extrapolated to zero. Slabs and gases were relaxed in r²SCAN+rVV10. RPBE, rev-vdW-DF2 and HSE06 are single points on the r²SCAN+rVV10 structures and lattice, and of those only rev-vdW-DF2 has dispersion. The cell keeps the untreated lattice, so a modified layer can be strained. Energies have no zero-point, thermal or spin–orbit terms, and none is a barrier. Each slab's energy had a search for lower electronic states, spin-polarised ones included (a lighter one in HSE06). Each gas is the lowest of a few shapes, in each functional's own lowest spin, which needn't be the measured ground state.", "starting_surface": "Ti₃₆H₁₂O₇₈, over 128.3 Å². The slab was cut from the bulk crystal, with 4 trilayers, of which the lowest 2 are held. Split water has opened every third row of its Ti–O–Ti bridges, at places that were sought with the learned potential PET-MAD and ranked in r²SCAN+rVV10. Its back has the same ending, which is held too. The spacing of the opened rows is this cell's, and the slab leaves out the real clean face's reconstruction. One OH in six gives no hydrogen bond.", "search": "Basin hopping with short anneals, on the learned potentials PET-MAD-XS and PET-MAD-S (1.6), which have no spin, tried 6,854 structures, with the added atoms on the surface, in its bonds and beneath it. The lowest structures with other added elements were also tried here, first on a learned potential. The structure shown was missed by this coverage's own search, and made from the lowest with another element in the added one's place. The surface's own atoms could move, but none was added or lost beyond the exchange, which fixes only the net composition. A structure didn't count if a molecule had come off (but for a hydride that hydrogen bonds hold), if two like added atoms had bonded, if one lay among the held atoms, or if it stood over 6 Å above the starting top. DFT calculated 17 of them and relaxed 14, with PET-MAD-S choosing the optimiser's steps. The lowest in this cell needn't be the real surface's form, nor one that it can reach.", "known_errors": "This surface's values haven't been checked against measurements. On elemental metals, r²SCAN+rVV10 overbound 14 measured adatoms by a mean 12% of their bonds (0.41 eV), and RPBE erred by 5%. Against nine measured enthalpies of reactions among main-group gases, the bare electronic energies were off by a mean 2% (0.16 eV) in r²SCAN+rVV10, 8% in RPBE, 5% in rev-vdW-DF2 and 2% in HSE06. Against four of tungsten's fluorides, which also lack spin–orbit coupling, r²SCAN+rVV10 overbound by a mean 7% (0.9 eV). Removal energies haven't been checked against measurements, and aren't etch rates. They can jump by several eV between coverages, with how well the hole heals. Of about 1,600 whose remaining atoms another calculation also reached, a fifth were over 10% lower with the rest in its lowest known form. RPBE's removal energies can be far below the others'. In one test each on Si, TiN and HfO₂, relaxing the slabs in RPBE at its own volume raised them by 1, 5 and 19% (up to 0.65 eV), which closed under a fifth of that difference. A second search, twice as hard and from another seed, ended over 0.05 eV a cell above or below the first in 3 of 78 plain overlayers, and in 33 of 76 rebuilt layers. Those 33 differed by a median 3% of the mean reaction energy (0.04 eV), and four by over 10%. On the same structures and one k-point, VASP differed from our DFT code by a mean 0.7% in both 173 reaction energies (0.01 eV) and 100 removal energies (0.03 eV).", "lowest_structure_in_r²SCAN+rVV10": "The added atoms lie on the surface, and break none of its back bonds.", "reaction_energies_eV (negative is downhill)": [{"reaction": "OH(surface) + HCl(g) → Cl(surface) + H₂O(g)", "mean_from_the_starting_surface": {"r²SCAN+rVV10": -0.01, "RPBE": 0.1, "rev-vdW-DF2": 0.02, "HSE06": 0.08}, "methods_on_its_sign": "too near zero to tell", "mean_from_4_to_6_in_the_cell": {"r²SCAN+rVV10": 0.06, "RPBE": 0.3, "rev-vdW-DF2": 0.11, "HSE06": 0.24}}, {"reaction": "OH(surface) + 1/2 Cl₂(g) → Cl(surface) + 1/2 O₂(g) + 1/2 H₂(g)", "mean_from_the_starting_surface": {"r²SCAN+rVV10": 1.51, "RPBE": 1.55, "rev-vdW-DF2": 1.58, "HSE06": 1.72}, "methods_on_its_sign": "they agree"}], "taking_off_an_atom": {"about": "The energy to take one atom of the surface into the gas, alone or with ligands from within 5 Å. PET-MAD-S ranked up to 12 unlike atoms that have enough within that reach, mostly with only their own and the nearest others, and DFT relaxed what the easiest of those left behind. That had no further search, so each value is an upper bound on its reaction's energy in this cell. A lone atom was taken from a modified site. Bonds and moves are net changes, since a like atom can drop into the hole. Only these products were tried.", "from_this_surface": [{"leaves_as": "TiCl₄(g)", "its_unpaired_electrons_in_r²SCAN+rVV10": 0, "energy_eV": {"r²SCAN+rVV10": 6.17, "RPBE": 3.16, "rev-vdW-DF2": 5.36, "HSE06": 4.9}, "methods_on_the_sign": "they agree", "bonds_cut": {"Ti–O": 4, "Ti–Cl": 5}, "its_ligands": "It had 1 of its 4 ligands, and took 3 from other atoms.", "atoms_tried": 2, "largest_move_of_the_rest_Å": 1.55, "with_the_rest_in_its_lowest_known_form": {"about": "Another calculation reached a lower structure of the remaining atoms, by taking TiCl₄ off the surface with OH replaced by Cl (6 in the cell), in another structure of that surface. Getting there from this one may take several hops, which weren't calculated.", "energy_eV": {"r²SCAN+rVV10": 4.8, "RPBE": 2.0, "rev-vdW-DF2": 4.1, "HSE06": 3.58}}}]}, "the_modified_layer": {"about": "All in r²SCAN+rVV10, as means over each group. For the surface's own atoms, two numbers are the values before and after the modification. Bonds are judged by distance. A back bond joins two of the starting surface's atoms, other than H and terminal groups, and counts as broken once it's 25% longer or another atom has gone into it. ICOHP (more negative for a stronger covalent bond, and not a bond energy) and the bond order ICOBI come from our DFT code's own, still provisional projection, and compare only between bonds of the same elements. Bader's charges are left out where their basins are in doubt. Löwdin's depend on the projection, and show only trends.", "added_atoms": [{"atoms": "3 Cl, bonded to 1 Ti", "height_over_those_Å": 2.23, "Bader_charge_e": -0.53, "Löwdin_charge_e": -0.28, "Cl–Ti": {"length_Å": 2.231, "ICOHP_eV": -4.72, "ICOBI": 1.02}}, {"atoms": "3 Cl, bonded to 2 Ti", "height_over_those_Å": 1.41, "Bader_charge_e": -0.67, "Löwdin_charge_e": -0.39, "Cl–Ti": {"length_Å": 2.496, "ICOHP_eV": -2.63, "ICOBI": 0.44}}], "lowest_and_highest_added_atom_over_the_starting_top_Å": [-1.05, 0.08], "mean_distance_to_the_nearest_like_added_atom_Å": {"Cl": 4.34}, "the_surface's_atoms": [{"atoms": "9 Ti, bonded to 1 Cl of the added atoms", "rise_Å": -0.02, "Bader_charge_e": [2.31, 2.28], "change_of_Löwdin_charge_e": -0.06, "back_bonds_an_atom": {"before": 4.3, "kept": 3.9, "lost_in_the_exchange": 0.4}, "kept_back_bonds": {"to": "O", "length_Å": [1.924, 1.926], "ICOHP_eV": [-4.52, -4.57], "ICOBI": [0.675, 0.701]}}], "broken_back_bonds_in_the_cell": 0}, "levels_eV": {"about": "The edges are the highest filled and lowest empty levels on the mesh, from the vacuum over the top face. The whole slab's are often states of its untreated back, so the upper half's take only levels with a third or more of their weight above about the starting slab's middle, and can jump by 1 eV or more as a level crosses that share. They are a thin slab's, which may be surface states, and aren't the bulk's ionisation energy or electron affinity.", "edges": {"r²SCAN+rVV10": {"before": {"whole_slab": [-7.97, -5.15], "upper_half": [-7.97, -5.15]}, "after": {"whole_slab": [-8.08, -5.87], "upper_half": [-8.08, -5.87]}}, "HSE06": {"before": {"whole_slab": [-8.77, -4.8], "upper_half": [-8.77, -4.8]}, "after": {"whole_slab": [-8.7, -5.48], "upper_half": [-8.7, -5.48]}}}, "rise_of_the_vacuum_level_over_the_held_atoms'_potential": {"r²SCAN+rVV10": 0.7, "RPBE": 0.74, "rev-vdW-DF2": 0.68, "HSE06": 0.65}}, "other_structures": {"others_that_r²SCAN+rVV10_relaxed_to_within_0.01_to_0.2_eV_a_cell": 4, "some_with_other_sites_or_bonds (which needn't be the next lowest)": [{"r²SCAN+rVV10_energy_above_this_one_eV_a_cell": 0.06, "added_atoms": "4 Cl bonded to 1 Ti; 2 Cl bonded to 2 Ti. Broken bonds of the surface's own: 0."}]}, "structure": {"about": "Relaxed in r²SCAN+rVV10, in Cartesian Å, and without its 90 deepest atoms.", "cell": [[11.325, 0.0, 0.0], [0.0, 11.325, 0.0], [0.0, 0.0, 31.0]], "added": ["Cl 3.70 5.61 13.87", "Cl 7.54 9.40 13.87", "Cl 0.05 1.86 13.86", "Cl 3.77 11.30 12.74", "Cl 11.31 7.51 12.74", "Cl 7.54 3.72 12.74"], "others": ["O 7.62 0.01 11.73", "O 11.24 11.25 11.73", "O 3.85 7.55 11.72", "O 3.70 3.69 11.72", "O 0.07 3.77 11.72", "O 7.47 7.47 11.71", "Ti 3.76 5.62 11.64", "Ti 7.54 9.40 11.64", "Ti 0.00 1.85 11.63", "Ti 3.80 9.22 11.34", "Ti 11.29 9.57 11.34", "Ti 7.52 5.80 11.34", "Ti 0.01 5.44 11.34", "Ti 7.57 1.67 11.32", "Ti 3.75 2.02 11.32", "O 5.63 5.52 11.07", "O 1.88 9.40 11.06", "O 5.68 9.51 11.06", "O 9.41 9.31 11.06", "O 1.90 5.71 11.06", "O 9.43 5.61 11.05", "O 9.46 1.94 11.04", "O 1.86 1.75 11.04", "O 5.66 1.84 11.03"]}, "run_times": ["r²SCAN+rVV10 relaxation of the starting surface in our DFT code, with other functionals' single points (126 atoms): 705 s on 16 vCPUs (AMD EPYC).", "r²SCAN+rVV10 relaxations of a gas in our DFT code, with other functionals' single points, 6 runs (2 to 5 atoms): 29 to 800 s each on 8 vCPUs (AMD EPYC).", "r²SCAN+rVV10 relaxations with the treatment undone, in our DFT code (126 atoms): 680 s on 16 vCPUs (Intel Xeon).", "HSE06 single points in our DFT code, from r²SCAN+rVV10's states, 2 runs (120 to 126 atoms): 58 to 98 s each on one H100.", "basin hopping on the learned potentials PET-MAD-XS and PET-MAD-S (1.6), 2 runs (120 atoms): 1,502 to 1,761 s each on 16 vCPUs (AMD EPYC, Intel Xeon).", "r²SCAN+rVV10 relaxations of a coverage's candidates in our DFT code, with other functionals' single points, 2 runs (120 atoms): 883 to 2,339 s each on 16 vCPUs (AMD EPYC).", "relaxations with a learned potential, and not DFT (120 atoms): 2 s on one shared H100.", "r²SCAN+rVV10 relaxations of the surfaces that products leave behind, in our DFT code, with other functionals' single points (115 atoms): 2,373 s on 16 vCPUs (Intel Xeon)."]}